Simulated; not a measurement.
{"formula": "NaSrMg2F7", "space_group": "Imma", "property": "orbital make-up of the electronic states", "method": {"name": "r²SCAN, with Löwdin's projections of the states", "program": "our DFT code", "known_error": "In our tests on 61 crystals, our DFT code and VASP agreed within 0.05 eV on a centre and 1 point on a share nine times in ten, but another choice of orbitals often changes a share by 10 to 60% of itself, and typically moves a centre by 0.1 eV, or by 0.3 for an early metal's d and 0.7 for a metal's p."}, "notes": ["Our DFT code projects the states on free atoms' orbitals, made orthogonal by Löwdin's method, and our own script averages over energy, so counts and shares are approximate.", "A shell's centre is the mean energy of the middle 80% of its filled states, over all its element's atoms, and its marks are the means around their 10% and 90% points. Its count includes its share of the bonds, so a formally empty shell has one too.", "What a shell has below the lowest energy that is counted, as in the 2s bands of N, O and F, is left out, so its count can be short.", "Energies are from the valence-band top, and states are counted down to −12 eV. A shell may have gaps between its marks, so its centre is a mean and needn't be a level. Weight in a distant band can pull a mark far out, and the centre too.", "The shares of the highest filled and the lowest empty state are means over any states that are degenerate with them. Those within 0.3 eV can differ, since a flatter band nearby can outweigh that state.", "The empty d shell of Sr is projected on for the shares, and not for the counts.", "The d shell of Sr is wide enough to take in part of the neighbours' states, so its weight in the filled states can be too high.", "The remaining notes are on the crystal's structure and ground state.", "The gap of a halide in r²SCAN is typically 25 to 35% too narrow, by our tests."], "caution": "Some of these results are doubtful; see the notes after them.", "structure": {"cell": {"a": 7.259, "b": 7.498, "c": 10.353}, "sites": [["Na", "4c", 0.25, 0.25, 0.25], ["Sr", "4a", 0, 0, 0], ["Mg", "4b", 0, 0, 0.5], ["Mg", "4d", 0.25, 0.25, 0.75], ["F", "4e", 0, 0.25, 0.135], ["F", "4e", 0, 0.25, 0.4316], ["F", "4e", 0, 0.25, 0.8286], ["F", "16j", 0.2021, 0.0556, 0.624]], "relaxed_in": "r²SCAN", "starting_structure": "a calculated one from the Materials Project"}, "values": {"filled_shells": {"F 2p": {"electrons_per_atom": 5.8, "centre_eV": -1.42, "lower_mark_eV": -2.7, "upper_mark_eV": -0.4}}, "shares_within_0.3_eV_of_the_valence_band_top_percent": {"F 2p": 99, "the rest": 1}, "shares_within_0.3_eV_of_the_conduction_band_bottom_percent": {"F 2p": 1, "the rest": 98}, "shares_of_the_highest_filled_state_percent": {"F 2p": 99}, "shares_of_the_lowest_empty_state_percent": {"the rest": 100}}, "ground_state": {"method": "r²SCAN", "program": "our DFT code", "energy_above_hull_meV_per_atom": 17, "magnetic_order": "none"}, "notes_on_the_results": {"notes": ["The rest of the states lies in shells that aren't named, such as most elements' outer s, or in no orbital, as between the atoms. At the conduction-band bottom it is so large that the named shells are a poor description. Most metals' empty p shells aren't projected on, so their neighbours' counts and shares take in part of that weight."]}, "run_times": {"this_property": ["Our DFT code, r²SCAN single point with density of states, 2 runs (22 atoms, 5×5×5 k-mesh, 10×10×10 k-mesh for the density of states): 32 to 41 s each on 16 vCPUs (Intel Xeon).", "Of these, the runs added for the analysis of the shells (methods run: r²SCAN) used 8.5 vCPU-minutes.", "Of these, the runs added for the analysis of the band edges (methods run: r²SCAN) used 11 vCPU-minutes.", "A calculation may also rest on runs that weren't added for it."]}}